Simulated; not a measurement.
{"series": "Sb on Ga's site in different crystals, at a charge of 0, as a scatterer of heat", "what_changes": "the host, in order of its own conductivity", "about": "These values are gathered from the members' own records, and the series may have further members that aren't given here. A pair of members is compared in the methods that have both. The methods disagree on it if two put it in opposite orders, each by more than any stated margin, and it's otherwise too close to tell if one is within that margin. Signs are counted likewise. A percentage is null where the mean size is within the margin. Agreement between methods doesn't show that they're right.", "quantities": [{"quantity": "the thermal resistivity that 1e20 defects per cm³ add at 300 K, in m K/kW", "methods_and_checks": ["Each value is from VASP's force constants in that method, our T-matrix for one defect, and phono3py's Boltzmann equation, with our own sum over the three lowest branches. HSE06 and PBEsol take part of their force constants from r²SCAN, so the three aren't independent. Scattering by free carriers is left out, and for dopants that give them the measured added resistivity is typically four times r²SCAN's. For other impurities r²SCAN's is typically off by a factor of 1.6, either way. Both missed our pass mark of 1.5. Defects nearly always lower the conductivity, so the tally of signs says little here."], "members": [{"member": "α-Ga2O3", "r²SCAN": 10.1, "HSE06": 11.3, "PBEsol": 11.0}, {"member": "β-Ga2O3", "note": "It's at 4i (0.3412, 0, 0.1853).", "r²SCAN": 19.2, "HSE06": 17.1, "PBEsol": 19.8}, {"member": "ordered InGaZnO4", "note": "It's rough in r²SCAN, for a reason that its own record gives.", "r²SCAN": 26.1, "HSE06": 20.1, "PBEsol": 19.0}, {"member": "GaAs", "note": "It's rough in every method, for a reason that its own record gives.", "r²SCAN": 33.5, "HSE06": 33.3, "PBEsol": 33.4}, {"member": "GaP", "note": "It's rough in every method, for a reason that its own record gives.", "r²SCAN": 38.3, "HSE06": 40.6, "PBEsol": 33.8}, {"member": "GaN", "r²SCAN": 7.62, "HSE06": 7.07}], "agreement": {"all methods": {"on_each_member's_sign": {"agree": 6, "disagree": 0}, "on_each_pair's_order": {"agree": 14, "disagree": 1}}, "HSE06 against r²SCAN": {"on_each_member's_sign": {"agree": 6, "disagree": 0}, "on_each_pair's_order": {"agree": 15, "disagree": 0}, "mean_difference": -0.892, "mean_absolute_difference_as_percent_of_the_mean_size": 9.2, "mean_absolute_difference_in_changes_between_members_as_percent_of_their_mean_size": 22.5}, "PBEsol against r²SCAN": {"on_each_member's_sign": {"agree": 5, "disagree": 0}, "on_each_pair's_order": {"agree": 9, "disagree": 1}, "mean_difference": -2.04, "mean_absolute_difference_as_percent_of_the_mean_size": 10.4, "mean_absolute_difference_in_changes_between_members_as_percent_of_their_mean_size": 29.8}}}, {"quantity": "the fall in the conductivity, as a mean over directions, at 300 K with 1e20 defects per cm³, in per cent", "methods_and_checks": ["Each value is from VASP's force constants in that method, our T-matrix for one defect, and phono3py's Boltzmann equation, with our own sum over the three lowest branches. HSE06 and PBEsol take part of their force constants from r²SCAN, so the three aren't independent. Scattering by free carriers is left out, and for dopants that give them the measured added resistivity is typically four times r²SCAN's. For other impurities r²SCAN's is typically off by a factor of 1.6, either way. Both missed our pass mark of 1.5. Defects nearly always lower the conductivity, so the tally of signs says little here."], "members": [{"member": "α-Ga2O3", "r²SCAN": 14.1, "HSE06": 14.1, "PBEsol": 14.2}, {"member": "β-Ga2O3", "note": "It's at 4i (0.3412, 0, 0.1853).", "r²SCAN": 26.8, "HSE06": 22.0, "PBEsol": 25.4}, {"member": "ordered InGaZnO4", "note": "It's rough in r²SCAN, for a reason that its own record gives.", "r²SCAN": 39.2, "HSE06": 33.9, "PBEsol": 30.6}, {"member": "GaAs", "note": "It's rough in every method, for a reason that its own record gives.", "r²SCAN": 59.1, "HSE06": 61.0, "PBEsol": 55.2}, {"member": "GaP", "note": "It's rough in every method, for a reason that its own record gives.", "r²SCAN": 79.7, "HSE06": 82.1, "PBEsol": 76.8}, {"member": "GaN", "r²SCAN": 64.3, "HSE06": 62.4}], "agreement": {"margin": 1.0, "all methods": {"on_each_member's_sign": {"agree": 6, "disagree": 0}, "on_each_pair's_order": {"agree": 15, "disagree": 0}}, "HSE06 against r²SCAN": {"on_each_member's_sign": {"agree": 6, "disagree": 0}, "on_each_pair's_order": {"agree": 15, "disagree": 0}, "mean_difference": -1.28, "mean_absolute_difference_as_percent_of_the_mean_size": 5.8, "mean_absolute_difference_in_changes_between_members_as_percent_of_their_mean_size": 13.1}, "PBEsol against r²SCAN": {"on_each_member's_sign": {"agree": 5, "disagree": 0}, "on_each_pair's_order": {"agree": 10, "disagree": 0}, "mean_difference": -3.34, "mean_absolute_difference_as_percent_of_the_mean_size": 7.7, "mean_absolute_difference_in_changes_between_members_as_percent_of_their_mean_size": 12.2}}}, {"quantity": "the guest's mean stiffness against being moved alone, as a change in per cent from that of the atom that it replaces", "methods_and_checks": ["Each value is from VASP's force constants in that method, our T-matrix for one defect, and phono3py's Boltzmann equation, with our own sum over the three lowest branches. HSE06 and PBEsol take part of their force constants from r²SCAN, so the three aren't independent. Scattering by free carriers is left out, and for dopants that give them the measured added resistivity is typically four times r²SCAN's. For other impurities r²SCAN's is typically off by a factor of 1.6, either way. Both missed our pass mark of 1.5."], "members": [{"member": "α-Ga2O3", "r²SCAN": -6.0, "HSE06": -5.0, "PBEsol": 0.0}, {"member": "β-Ga2O3", "note": "It's at 4i (0.3412, 0, 0.1853).", "r²SCAN": -8.0, "HSE06": -1.0, "PBEsol": -2.0}, {"member": "ordered InGaZnO4", "note": "It's rough in r²SCAN, for a reason that its own record gives.", "r²SCAN": -9.0, "HSE06": -8.0, "PBEsol": 2.0}, {"member": "GaAs", "note": "It's rough in every method, for a reason that its own record gives.", "r²SCAN": -12.0, "HSE06": -12.0, "PBEsol": -10.0}, {"member": "GaP", "note": "It's rough in every method, for a reason that its own record gives.", "r²SCAN": -17.0, "HSE06": -16.0, "PBEsol": -16.0}, {"member": "GaN", "r²SCAN": -8.0, "HSE06": -1.0}], "agreement": {"margin": 2.0, "all methods": {"on_each_member's_sign": {"agree": 2, "disagree": 0, "too_close_to_tell": 4}, "on_each_pair's_order": {"agree": 9, "disagree": 1, "too_close_to_tell": 5}}, "HSE06 against r²SCAN": {"on_each_member's_sign": {"agree": 4, "disagree": 0, "too_close_to_tell": 2}, "on_each_pair's_order": {"agree": 10, "disagree": 0, "too_close_to_tell": 5}, "mean_difference": 2.83, "mean_absolute_difference_as_percent_of_the_mean_size": 28.3, "mean_absolute_difference_in_changes_between_members_as_percent_of_their_mean_size": 77.9}, "PBEsol against r²SCAN": {"on_each_member's_sign": {"agree": 2, "disagree": 0, "too_close_to_tell": 3}, "on_each_pair's_order": {"agree": 7, "disagree": 0, "too_close_to_tell": 3}, "mean_difference": 5.2, "mean_absolute_difference_as_percent_of_the_mean_size": 50.0, "mean_absolute_difference_in_changes_between_members_as_percent_of_their_mean_size": 92.3}}}]}